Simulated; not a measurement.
{"formula": "Hf2W4Al3C3", "space_group": "C2/c", "property": "plasma frequency and Fermi velocity", "method": {"name": "r²SCAN", "program": "The DFT code and BoltzTraP2 26.3.1", "known_error": "In our tests on 28 metals, its plasma frequencies missed the measured ones by 13% in the median and were mostly too high, most of all in the magnets Fe and FeSn, at 1.7 and 2.6 times the measured."}, "notes": ["BoltzTraP2 interpolated the bands from 3589 irreducible k-points. The sums over the Fermi surface are at 300 K, without spin–orbit coupling. The plasma frequency is Drude's, unscreened. All electrons are taken to have one mean free path λ, which isn't calculated. Correlations that make electrons heavier are left out."], "values": {"plasma_frequency_eV": 2.16, "rms_fermi_velocity_1e5_m_per_s": 2.43, "resistivity_times_mean_free_path_1e-16_ohm_m2": 27.7, "lowest_plasma_frequency_eV": 1.77, "highest_plasma_frequency_eV": 2.51, "resistivity_times_mean_free_path_along_best_axis_1e-16_ohm_m2": 20.9, "resistivity_times_mean_free_path_along_worst_axis_1e-16_ohm_m2": 38.2}, "structure": {"cell": {"a": 9.248, "b": 5.352, "c": 13.893, "beta": 103.23}, "sites": [["Hf", "8f", 0.044, 0.0828, 0.8862], ["W", "8f", 0.1092, 0.4106, 0.0803], ["W", "8f", 0.2264, 0.4182, 0.4197], ["Al", "4e", 0, 0.4357, 0.25], ["Al", "8f", 0.2387, 0.1527, 0.2501], ["C", "4c", 0.25, 0.25, 0], ["C", "8f", 0.0813, 0.2432, 0.4999]], "relaxed_in": "r²SCAN", "starting_structure": "a calculated one from the Open Quantum Materials Database"}, "ground_state": {"method": "r²SCAN", "program": "dft", "energy_above_hull_meV_per_atom": 85, "magnetic_order": "none"}, "notes_on_the_results": {"notes": ["The plasma frequency is 2.51 eV along b, 2.14 at 15° from the normal to the bc plane and 1.77 at 15° from c, with a root mean square of 2.16. On their own k-mesh, these sums have 0.42 states per eV and atom at the Fermi level.", "The resistivity times λ is 20.9 × 10⁻¹⁶ Ω m² along b, 29.2 at 9° from the normal to the bc plane and 38.2 at 9° from c, with a harmonic mean of 27.7."]}, "run_times": {"this_property": ["r²SCAN single point with band energies, 13 runs (24 atoms, 144 k-points): from 28 s (bands at 70 k-points) to 1.8 min (bands at 320 k-points) on 16 vCPUs, summing to 15 min.", "BoltzTraP2, band interpolation and Boltzmann transport, 4 runs (24 atoms, 10 bands): from 3 s (70 irreducible k-points) to 7 s (1,214 irreducible k-points) on 4 vCPUs, summing to 16 s.", "BoltzTraP2, band interpolation and Boltzmann transport (24 atoms, 10 bands, 3,589 irreducible k-points): 37 s on 32 vCPUs (AMD EPYC).", "Together these used 4.4 vCPU-hours."]}}